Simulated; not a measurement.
{"formula": "Y2PdPt4Al3", "space_group": "P-4m2", "property": "optical response and colour of a metal", "method": {"name": "r²SCAN", "program": "dft", "known_error": "In our tests on 21 metals, its reflectance near 633 nm missed the measured one by 4 percentage points in the median, but by 19 to 28 in copper, TiN and AuAl₂, and in an earlier test by 38 in VN."}, "notes": ["The spectrum is that of independent particles, without local fields or spin–orbit coupling. The free electrons' damping isn't calculated, but taken as 0.1 eV. The transitions between bands are smeared by 0.1 eV, and their lifetimes, which would smooth peaks and dips, are left out.", "A reflectance is a flat surface's at normal incidence, and the colour is that of its mirror reflection in daylight. They and ε are means over polarisations. The film is free-standing and has that mean ε, and the sunlight is AM1.5G. The sphere is far smaller than the wavelength, and a value for a range is a mean over photon energy.", "The lowest plasmon is taken as the first energy at which ε₁ rises through zero with an ε₂ under 2, or under 5 if that zero is sharp. The strongest peak of energy loss can lie far higher. Over 8 eV ε₁ often grazes zero, so the plasmon can be many eV wide, and another zero could have counted. Its energy hasn't been tested against measurement."], "structure": {"cell": {"a": 4.026, "c": 11.264}, "sites": [["Y", "2g", 0, 0.5, 0.2417], ["Pd", "1a", 0, 0, 0], ["Pt", "1c", 0.5, 0.5, 0.5], ["Pt", "1d", 0, 0, 0.5], ["Pt", "2g", 0, 0.5, 0.8426], ["Al", "1b", 0.5, 0.5, 0], ["Al", "2g", 0, 0.5, 0.628]], "relaxed_in": "r²SCAN", "starting_structure": "a calculated one from the Alexandria database"}, "values": {"unscreened_plasma_energy_of_free_electrons_eV": 4.14, "least_unscreened_plasma_energy_over_polarisations_eV": 3.2, "polarisation_of_plasmon_and_onset": "across c", "lowest_plasmon_eV": 13.64, "interband_onset_eV": null, "reflectance_percent": {"450 nm": 46, "550 nm": 54, "633 nm": 57, "650 nm": 57}, "permittivity_at_633_nm": {"ε1": -4.8, "ε2": 16}, "interband_ε2": {"0.5 eV": 86, "0.75 eV": 55, "1 eV": 39, "1.25 eV": 26, "1.5 eV": 21, "2 eV": 16, "3 eV": 11, "5 eV": 7.1}, "plasmonic_quality_−ε1/ε2_at_633_nm": 0.3, "colour_CIELAB": {"L*": 78, "a*": 1, "b*": 7, "C*": 7}, "sunlight_absorbed_by_an_opaque_piece_percent": 38, "daylight_through_a_10_nm_film_percent": 32, "width_of_hyperbolic_range_eV": 0.0, "absorption_of_a_small_sphere_in_water_um2_per_um3": {"400 to 700 nm": 21, "700 to 1350 nm": 5.5}, "mean_interband_ε2_from_800_to_2500_nm": 42}, "ground_state": {"method": "r²SCAN", "program": "dft", "energy_above_hull_meV_per_atom": 96, "magnetic_order": "none"}, "notes_on_the_results": {"notes": ["The free electrons' plasma energy is 4.14 eV (4.5 across c and 3.2 along c). The plasmon is given for light polarised across c, where the crystal conducts best. That polarisation's ε₁ first rises through zero at 3.93 eV, but with an ε₂ of 7.8 that is too damped to count as a plasmon. The lowest zero that is sharp, or has little loss, is the plasmon at 13.64 eV.", "For light polarised across c, the ε₂ of the transitions between bands is already over 1 at 0.3 eV, the lowest energy that is looked at, so no onset is given. A clear window, in which it stays under 1 just above the plasmon, is looked for only where the plasmon lies under 5 eV.", "At 633 nm, depending on the polarisation, it reflects 58% across c and 55% along c, a contrast of 2 points by the unrounded values.", "The absorption of a small sphere of it in water has no strong, clear peak between 0.5 and 5 eV, but rises to 69 μm² per μm³ by 5 eV. The sphere's plasmon needs ε₁ near −3.5 and a small ε₂.", "From 3.29 eV to 3.93 eV, ε₁ is negative for one polarisation and positive for another, and that is the widest of several such stretches. But to count as hyperbolic it has to be larger in size than ε₂ in both, and no such range is 0.05 eV wide. Within that stretch it comes nearest at 3.35 eV, where ε is −1.2 + 8.7i across c and 0.91 + 7.1i along c."]}, "run_times": {"this_property": ["r²SCAN single point with independent-particle optics (10 atoms, 324 k-points, 162-point k-mesh for the optics, 153 bands, k·p interpolation between the k-points): 3.0 min on 4 vCPUs (Intel Xeon)."]}}